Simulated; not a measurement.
{"material": "amorphous Ta₀.₈Ca₀.₂O₂.₂ on GaN", "family": "amorphous insulators on GaN and silicon carbide", "design": {"channel": "GaN", "host": "Ta", "guest": "Ca", "share": 0.2, "nitrogen": 0}, "what": "one periodic stack of amorphous Ta₀.₈Ca₀.₂O₂.₂ and GaN(0001), with two interfaces", "formula": "Ca7Ga120Ta28H18N120O86", "method": "Quenched from the melt with the learned potential PET-MAD, and partly relaxed in r²SCAN with the channel's inner planes held. The barriers use this stack's line-up, HSE06 edges for the channel, and dielectric-dependent PBE0 edges for the vibrating glass. The channel is two mirrored halves, whose backs are capped with hydrogen and face each other across a gap.", "check_against_measurements": {"summary": "Barriers for holes were compared with 18 photoemission values from three groups, mostly of simple oxides on GaN. A change of insulator within one group's values was 0.63 eV off, against 1.03 eV for predicting no change, but among the metal oxides alone it was hardly better than predicting no change. Barriers for electrons failed the same check (1.6 eV off, no better than no change), and oxynitrides, the interface's own dipole and the other properties are unchecked.", "properties": {"barrier for holes": {"bar": "missed, with an error in a change of 0.63 eV, where 0.5 was allowed and predicting no change gives 1.03", "least_change_taken_as_resolved": "0.65 eV"}}, "failed": {"barrier for electrons": "an error in a change of 1.63 eV, against a bar of 0.50 and 1.60 for predicting no change"}}, "known_limit": "Against 12 measured cases on GaN and SiC, ten of this method's conduction edges were within about 0.8 eV, as often high as low. MgO's was about 3 eV too low, and that of an oxide of Al and Ti 1.5 eV too high. So a change in the barrier for electrons between insulators was no better than predicting none.", "caveats": ["By our own rule, a cell is partly crystallised if its cations' strongest Bragg peak is over half a perfect crystal's. Glassy ones have 0.15 to 0.4 of it, and some lie between.", "The hybrid's gaps of these glasses can miss those of real films by about 2 eV either way. Silica's is 9.9 eV against a measured 8.9 (Afanas'ev and Stesmans, 2000), and MgO's barriers on GaN are 2.3 eV for holes and 0.1 for electrons, against a measured 1.2 and 2.8 (Supardan and colleagues, 2019)."], "against_photoemission": "This very pair wasn't compared. In the check's Ta₂O₅ on GaN, the insulator's conduction edge over the channel's valence edge is 0.78 eV above one group's measured value, and the barrier for holes is 0.44 eV above one group's measured value. This design may miss by another amount.", "quench_ps": 13.8, "partly_crystallised": false, "strongest_bragg_peak_of_the_cations": 0.255, "barriers_ev": {"electrons": 1.323, "holes": 1.135}, "r2scan_gap_at_one_k_point_ev": 2.38, "largest_force_left_ev_angstrom": 0.05, "structure_from_learned_potential": {"lattice_angstrom": [[9.567, 5.524, 0.0], [-9.567, 5.524, 0.0], [0.0, 0.0, 49.727]], "sites_fractional": [["Ga", 0.9988, 0.4997, 0.5616], ["Ga", 0.1634, 0.8325, 0.5633], ["Ga", 0.9972, 0.0, 0.5652], ["Ga", 0.1609, 0.3295, 0.5649], ["Ga", 0.3305, 0.6668, 0.5624], ["Ga", 0.3295, 0.1644, 0.5642], ["Ga", 0.4982, 0.499, 0.5642], ["Ga", 0.6626, 0.831, 0.5633], ["Ga", 0.4973, 0.9976, 0.5639], ["Ga", 0.6652, 0.3325, 0.5634], ["Ga", 0.8329, 0.6645, 0.5643], ["Ga", 0.8314, 0.1678, 0.5634], ["N", 0.1648, 0.6668, 0.5499], ["N", 0.3315, 0.9996, 0.5516], ["N", 0.1639, 0.166, 0.5512], ["N", 0.3293, 0.497, 0.5522], ["N", 0.4973, 0.832, 0.5501], ["N", 0.4967, 0.3313, 0.5517], ["N", 0.6659, 0.665, 0.5516], ["N", 0.8304, 0.999, 0.552], ["N", 0.6627, 0.1647, 0.5513], ["N", 0.8315, 0.4985, 0.5504], ["N", 0.9965, 0.8338, 0.5517], ["N", 0.9997, 0.333, 0.5503], ["Ga", 0.1666, 0.6669, 0.5113], ["Ga", 0.3333, 0.0001, 0.5122], ["Ga", 0.1662, 0.1667, 0.5123], ["Ga", 0.3324, 0.4991, 0.5124], ["Ga", 0.4998, 0.8334, 0.5115], ["Ga", 0.4994, 0.3329, 0.5122], ["Ga", 0.6668, 0.6664, 0.5122], ["Ga", 0.8334, 1.0, 0.5124], ["Ga", 0.6662, 0.1664, 0.512], ["Ga", 0.8331, 0.5, 0.5116], ["Ga", 0.9994, 0.8336, 0.5123], ["Ga", 0.0006, 0.3332, 0.5116], ["N", 0.0, 0.5, 0.4991], ["N", 0.1667, 0.8333, 0.4991], ["N", 0.0, 0.0, 0.4991], ["N", 0.1667, 0.3333, 0.4991], ["N", 0.3333, 0.6667, 0.4991], ["N", 0.3333, 0.1667, 0.4991], ["N", 0.5, 0.5, 0.4991], ["N", 0.6667, 0.8333, 0.4991], ["N", 0.5, 0.0, 0.4991], ["N", 0.6667, 0.3333, 0.4991], ["N", 0.8333, 0.6667, 0.4991], ["N", 0.8333, 0.1667, 0.4991], ["Ga", 0.0, 0.5, 0.4598], ["Ga", 0.1667, 0.8333, 0.4598], ["Ga", 0.0, 0.0, 0.4598], ["Ga", 0.1667, 0.3333, 0.4598], ["Ga", 0.3333, 0.6667, 0.4598], ["Ga", 0.3333, 0.1667, 0.4598], ["Ga", 0.5, 0.5, 0.4598], ["Ga", 0.6667, 0.8333, 0.4598], ["Ga", 0.5, 0.0, 0.4598], ["Ga", 0.6667, 0.3333, 0.4598], ["Ga", 0.8333, 0.6667, 0.4598], ["Ga", 0.8333, 0.1667, 0.4598], ["N", 0.1667, 0.6667, 0.4469], ["N", 0.3333, 1.0, 0.4469], ["N", 0.1667, 0.1667, 0.4469], ["N", 0.3333, 0.5, 0.4469], ["N", 0.5, 0.8333, 0.4469], ["N", 0.5, 0.3333, 0.4469], ["N", 0.6667, 0.6667, 0.4469], ["N", 0.8333, 1.0, 0.4469], ["N", 0.6667, 0.1667, 0.4469], ["N", 0.8333, 0.5, 0.4469], ["N", 0.0, 0.8333, 0.4469], ["N", 1.0, 0.3333, 0.4469], ["Ga", 0.1667, 0.6667, 0.4076], ["Ga", 0.3333, 1.0, 0.4076], ["Ga", 0.1667, 0.1667, 0.4076], ["Ga", 0.3333, 0.5, 0.4076], ["Ga", 0.5, 0.8333, 0.4076], ["Ga", 0.5, 0.3333, 0.4076], ["Ga", 0.6667, 0.6667, 0.4076], ["Ga", 0.8333, 1.0, 0.4076], ["Ga", 0.6667, 0.1667, 0.4076], ["Ga", 0.8333, 0.5, 0.4076], ["Ga", 0.0, 0.8333, 0.4076], ["Ga", 1.0, 0.3333, 0.4076], ["N", 0.0, 0.5, 0.3947], ["N", 0.1667, 0.8333, 0.3947], ["N", 0.0, 0.0, 0.3947], ["N", 0.1667, 0.3333, 0.3947], ["N", 0.3333, 0.6667, 0.3947], ["N", 0.3333, 0.1667, 0.3947], ["N", 0.5, 0.5, 0.3947], ["N", 0.6667, 0.8333, 0.3947], ["N", 0.5, 0.0, 0.3947], ["N", 0.6667, 0.3333, 0.3947], ["N", 0.8333, 0.6667, 0.3947], ["N", 0.8333, 0.1667, 0.3947], ["Ga", 0.0, 0.5, 0.3553], ["Ga", 0.1667, 0.8333, 0.3553], ["Ga", 0.0, 0.0, 0.3553], ["Ga", 0.1667, 0.3333, 0.3553], ["Ga", 0.3333, 0.6667, 0.3553], ["Ga", 0.3333, 0.1667, 0.3553], ["Ga", 0.5, 0.5, 0.3553], ["Ga", 0.6667, 0.8333, 0.3553], ["Ga", 0.5, 0.0, 0.3553], ["Ga", 0.6667, 0.3333, 0.3553], ["Ga", 0.8333, 0.6667, 0.3553], ["Ga", 0.8333, 0.1667, 0.3553], ["N", 0.1667, 0.6667, 0.3424], ["N", 0.3333, 1.0, 0.3424], ["N", 0.1667, 0.1667, 0.3424], ["N", 0.3333, 0.5, 0.3424], ["N", 0.5, 0.8333, 0.3424], ["N", 0.5, 0.3333, 0.3424], ["N", 0.6667, 0.6667, 0.3424], ["N", 0.8333, 1.0, 0.3424], ["N", 0.6667, 0.1667, 0.3424], ["N", 0.8333, 0.5, 0.3424], ["N", 0.0, 0.8333, 0.3424], ["N", 1.0, 0.3333, 0.3424], ["H", 0.3333, 1.0, 0.3219], ["H", 0.1667, 0.1667, 0.3219], ["H", 0.3333, 0.5, 0.3219], ["H", 0.5, 0.8333, 0.3219], ["H", 0.6667, 0.6667, 0.3219], ["H", 0.6667, 0.1667, 0.3219], ["H", 0.8333, 0.5, 0.3219], ["H", 0.0, 0.8333, 0.3219], ["H", 1.0, 0.3333, 0.3219], ["Ga", 0.9998, 0.5027, 0.9999], ["Ga", 0.1684, 0.8359, 0.0003], ["Ga", 0.0014, 0.0019, 0.0001], ["Ga", 0.1729, 0.3395, 0.9993], ["Ga", 0.3407, 0.6709, 0.0002], ["Ga", 0.3339, 0.1676, 0.0015], ["Ga", 0.5045, 0.5061, 0.9999], ["Ga", 0.671, 0.8387, 0.9998], ["Ga", 0.5002, 0.0019, 0.0009], ["Ga", 0.6674, 0.3379, 0.0018], ["Ga", 0.8363, 0.6693, 0.0002], ["Ga", 0.8398, 0.17, 0.0003], ["N", 0.1707, 0.6688, 0.012], ["N", 0.3341, 0.0004, 0.0142], ["N", 0.1664, 0.1696, 0.0124], ["N", 0.3368, 0.5044, 0.0136], ["N", 0.5046, 0.837, 0.0132], ["N", 0.4994, 0.3365, 0.0132], ["N", 0.6721, 0.673, 0.0127], ["N", 0.8364, 0.0025, 0.0135], ["N", 0.6704, 0.1695, 0.012], ["N", 0.8356, 0.5037, 0.0141], ["N", 0.0026, 0.8364, 0.0131], ["N", 0.0048, 0.3383, 0.0123], ["Ga", 0.1674, 0.6669, 0.0517], ["Ga", 0.3332, 0.9996, 0.0527], ["Ga", 0.1662, 0.1671, 0.052], ["Ga", 0.3337, 0.5005, 0.0522], ["Ga", 0.5007, 0.8334, 0.0523], ["Ga", 0.4997, 0.3341, 0.0524], ["Ga", 0.6676, 0.6677, 0.052], ["Ga", 0.8336, 0.9998, 0.0523], ["Ga", 0.6674, 0.1668, 0.052], ["Ga", 0.8342, 0.5011, 0.0526], ["Ga", 0.0003, 0.8337, 0.0522], ["Ga", 0.0012, 0.3343, 0.0518], ["N", 0.0, 0.5, 0.0651], ["N", 0.1667, 0.8333, 0.0651], ["N", 0.0, 0.0, 0.0651], ["N", 0.1667, 0.3333, 0.0651], ["N", 0.3333, 0.6667, 0.0651], ["N", 0.3333, 0.1667, 0.0651], ["N", 0.5, 0.5, 0.0651], ["N", 0.6667, 0.8333, 0.0651], ["N", 0.5, 0.0, 0.0651], ["N", 0.6667, 0.3333, 0.0651], ["N", 0.8333, 0.6667, 0.0651], ["N", 0.8333, 0.1667, 0.0651], ["Ga", 0.0, 0.5, 0.1045], ["Ga", 0.1667, 0.8333, 0.1045], ["Ga", 0.0, 0.0, 0.1045], ["Ga", 0.1667, 0.3333, 0.1045], ["Ga", 0.3333, 0.6667, 0.1045], ["Ga", 0.3333, 0.1667, 0.1045], ["Ga", 0.5, 0.5, 0.1045], ["Ga", 0.6667, 0.8333, 0.1045], ["Ga", 0.5, 0.0, 0.1045], ["Ga", 0.6667, 0.3333, 0.1045], ["Ga", 0.8333, 0.6667, 0.1045], ["Ga", 0.8333, 0.1667, 0.1045], ["N", 0.1667, 0.6667, 0.1173], ["N", 0.3333, 1.0, 0.1173], ["N", 0.1667, 0.1667, 0.1173], ["N", 0.3333, 0.5, 0.1173], ["N", 0.5, 0.8333, 0.1173], ["N", 0.5, 0.3333, 0.1173], ["N", 0.6667, 0.6667, 0.1173], ["N", 0.8333, 1.0, 0.1173], ["N", 0.6667, 0.1667, 0.1173], ["N", 0.8333, 0.5, 0.1173], ["N", 0.0, 0.8333, 0.1173], ["N", 1.0, 0.3333, 0.1173], ["Ga", 0.1667, 0.6667, 0.1567], ["Ga", 0.3333, 1.0, 0.1567], ["Ga", 0.1667, 0.1667, 0.1567], ["Ga", 0.3333, 0.5, 0.1567], ["Ga", 0.5, 0.8333, 0.1567], ["Ga", 0.5, 0.3333, 0.1567], ["Ga", 0.6667, 0.6667, 0.1567], ["Ga", 0.8333, 1.0, 0.1567], ["Ga", 0.6667, 0.1667, 0.1567], ["Ga", 0.8333, 0.5, 0.1567], ["Ga", 0.0, 0.8333, 0.1567], ["Ga", 1.0, 0.3333, 0.1567], ["N", 0.0, 0.5, 0.1696], ["N", 0.1667, 0.8333, 0.1696], ["N", 0.0, 0.0, 0.1696], ["N", 0.1667, 0.3333, 0.1696], ["N", 0.3333, 0.6667, 0.1696], ["N", 0.3333, 0.1667, 0.1696], ["N", 0.5, 0.5, 0.1696], ["N", 0.6667, 0.8333, 0.1696], ["N", 0.5, 0.0, 0.1696], ["N", 0.6667, 0.3333, 0.1696], ["N", 0.8333, 0.6667, 0.1696], ["N", 0.8333, 0.1667, 0.1696], ["Ga", 0.0, 0.5, 0.2089], ["Ga", 0.1667, 0.8333, 0.2089], ["Ga", 0.0, 0.0, 0.2089], ["Ga", 0.1667, 0.3333, 0.2089], ["Ga", 0.3333, 0.6667, 0.2089], ["Ga", 0.3333, 0.1667, 0.2089], ["Ga", 0.5, 0.5, 0.2089], ["Ga", 0.6667, 0.8333, 0.2089], ["Ga", 0.5, 0.0, 0.2089], ["Ga", 0.6667, 0.3333, 0.2089], ["Ga", 0.8333, 0.6667, 0.2089], ["Ga", 0.8333, 0.1667, 0.2089], ["N", 0.1667, 0.6667, 0.2218], ["N", 0.3333, 1.0, 0.2218], ["N", 0.1667, 0.1667, 0.2218], ["N", 0.3333, 0.5, 0.2218], ["N", 0.5, 0.8333, 0.2218], ["N", 0.5, 0.3333, 0.2218], ["N", 0.6667, 0.6667, 0.2218], ["N", 0.8333, 1.0, 0.2218], ["N", 0.6667, 0.1667, 0.2218], ["N", 0.8333, 0.5, 0.2218], ["N", 0.0, 0.8333, 0.2218], ["N", 1.0, 0.3333, 0.2218], ["H", 0.3333, 1.0, 0.2423], ["H", 0.1667, 0.1667, 0.2423], ["H", 0.3333, 0.5, 0.2423], ["H", 0.5, 0.8333, 0.2423], ["H", 0.6667, 0.6667, 0.2423], ["H", 0.6667, 0.1667, 0.2423], ["H", 0.8333, 0.5, 0.2423], ["H", 0.0, 0.8333, 0.2423], ["H", 1.0, 0.3333, 0.2423], ["Ta", 0.3196, 0.3696, 0.7086], ["Ta", 0.0451, 0.656, 0.7993], ["Ta", 0.7184, 0.3403, 0.7903], ["O", 0.3664, 0.8612, 0.9216], ["O", 0.8559, 0.6724, 0.9629], ["Ta", 0.1655, 0.1546, 0.622], ["O", 0.1032, 0.019, 0.7261], ["O", 0.7705, 0.2158, 0.7914], ["Ta", 0.785, 0.4904, 0.6244], ["O", 0.47, 0.1632, 0.9203], ["O", 0.309, 0.3301, 0.6414], ["O", 0.5799, 0.7399, 0.862], ["O", 0.0239, 0.0429, 0.8635], ["O", 0.1711, 0.9128, 0.8434], ["O", 0.8733, 0.5141, 0.7811], ["O", 0.4123, 0.3984, 0.9157], ["O", 0.6325, 0.9503, 0.6499], ["O", 0.2444, 0.7949, 0.8042], ["O", 0.6282, 0.2999, 0.7537], ["O", 0.4242, 0.2993, 0.7237], ["O", 0.4709, 0.9786, 0.9642], ["O", 0.325, 0.6836, 0.5998], ["O", 0.5065, 0.2888, 0.7958], ["O", 0.1291, 0.6255, 0.7647], ["O", 0.6466, 0.4943, 0.6463], ["O", 0.9254, 0.3196, 0.875], ["O", 0.1408, 0.646, 0.6974], ["O", 0.3026, 0.1539, 0.6013], ["O", 0.5898, 0.4482, 0.8654], ["O", 0.9691, 0.3573, 0.7354], ["O", 0.7383, 0.165, 0.6906], ["Ta", 0.7913, 0.0736, 0.6689], ["Ta", 0.036, 0.2216, 0.8699], ["O", 0.3198, 0.7903, 0.6451], ["O", 0.1652, 0.9597, 0.9207], ["O", 0.3839, 0.2163, 0.8714], ["Ta", 0.996, 0.6565, 0.6826], ["Ta", 0.4755, 0.4945, 0.6377], ["O", 0.1326, 0.3034, 0.603], ["Ta", 0.8181, 0.4818, 0.9419], ["O", 0.3446, 0.0402, 0.7603], ["Ta", 0.9817, 0.3384, 0.6235], ["O", 0.6771, 0.3542, 0.6002], ["O", 0.8343, 0.6386, 0.6008], ["O", 0.6758, 0.0139, 0.9212], ["Ca", 0.8439, 0.4954, 0.8619], ["O", 0.3262, 0.1327, 0.9657], ["Ca", 0.7034, 0.6798, 0.8904], ["O", 0.8761, 0.1582, 0.9643], ["O", 0.1342, 0.0573, 0.6556], ["O", 0.5161, 0.7025, 0.9182], ["Ca", 0.3461, 0.6015, 0.8768], ["O", 0.5243, 0.909, 0.8239], ["O", 0.449, 0.1028, 0.8344], ["Ca", 0.1189, 0.9701, 0.7694], ["Ca", 0.3023, 0.6215, 0.6754], ["Ta", 0.0505, 0.0186, 0.6919], ["O", 0.3457, 0.3315, 0.8255], ["Ta", 0.7662, 0.1944, 0.8957], ["O", 0.859, 0.8596, 0.9196], ["Ta", 0.5114, 0.8426, 0.9383], ["O", 0.4915, 0.4974, 0.6012], ["O", 0.7429, 0.0521, 0.8675], ["O", 0.09, 0.0638, 0.8075], ["O", 0.2649, 0.2371, 0.771], ["O", 0.9552, 0.1903, 0.6492], ["Ca", 0.7705, 0.3302, 0.7198], ["Ta", 0.4921, 0.2894, 0.8378], ["Ta", 0.3377, 0.8967, 0.835], ["O", 0.0129, 0.0201, 0.602], ["O", 0.1556, 0.8037, 0.5996], ["Ta", 0.8522, 0.0253, 0.9392], ["O", 0.4239, 0.4911, 0.6823], ["O", 0.155, 0.2332, 0.6943], ["O", 0.8468, 0.369, 0.6415], ["O", 0.977, 0.9767, 0.9623], ["O", 0.216, 0.3694, 0.9631], ["Ta", 0.6664, 0.9036, 0.8427], ["O", 0.2083, 0.3529, 0.8767], ["O", 0.9709, 0.6643, 0.9198], ["O", 0.6757, 0.8791, 0.9625], ["O", 0.8359, 0.5208, 0.6964], ["O", 0.1589, 0.8387, 0.9628], ["O", 0.3174, 0.7776, 0.8618], ["O", 0.8529, 0.2115, 0.599], ["O", 0.5108, 0.5412, 0.9643], ["Ta", 0.3369, 0.0146, 0.9407], ["O", 0.2451, 0.5335, 0.917], ["Ta", 0.9937, 0.8273, 0.9376], ["O", 0.9821, 0.5098, 0.9632], ["Ta", 0.9911, 0.8941, 0.839], ["O", 0.0035, 0.8279, 0.6879], ["O", 0.015, 0.5049, 0.5992], ["Ta", 0.1783, 0.2563, 0.8063], ["O", 0.6272, 0.8169, 0.5997], ["O", 0.2788, 0.492, 0.7284], ["O", 0.6507, 0.2528, 0.8818], ["O", 0.3661, 0.6835, 0.9622], ["O", 0.8619, 0.9837, 0.6909], ["Ca", 0.1644, 0.6536, 0.9362], ["Ta", 0.1681, 0.6772, 0.6221], ["O", 0.8243, 0.3313, 0.9239], ["Ta", 0.4266, 0.2247, 0.7604], ["O", 0.8839, 0.7348, 0.8593], ["Ta", 0.3574, 0.4958, 0.9405], ["O", 0.0129, 0.565, 0.8305], ["O", 0.1417, 0.3798, 0.7829], ["O", 0.8144, 0.8998, 0.8256], ["O", 0.6787, 0.3733, 0.9657], ["O", 0.497, 0.9744, 0.6007], ["O", 0.9926, 0.6426, 0.6438], ["O", 0.9898, 0.7916, 0.802], ["O", 0.9391, 0.1447, 0.9092], ["O", 0.6936, 0.3719, 0.8284], ["Ta", 0.1282, 0.4688, 0.7525], ["O", 0.053, 0.2606, 0.8319], ["Ta", 0.5125, 0.324, 0.898], ["Ta", 0.5015, 0.8364, 0.6212], ["O", 0.698, 0.4842, 0.9129], ["O", 0.4716, 0.6606, 0.643], ["O", 0.1423, 0.5032, 0.6417]]}, "structure_after_r2scan": {"lattice_angstrom": [[9.567, 5.524, 0.0], [-9.567, 5.524, 0.0], [0.0, 0.0, 49.727]], "sites_fractional": [["Ga", 0.9987, 0.499, 0.5621], ["Ga", 0.164, 0.8316, 0.564], ["Ga", 0.9973, 0.9995, 0.565], ["Ga", 0.1615, 0.3284, 0.565], ["Ga", 0.3309, 0.6659, 0.5628], ["Ga", 0.3293, 0.163, 0.5647], ["Ga", 0.4988, 0.498, 0.5643], ["Ga", 0.663, 0.8298, 0.5634], ["Ga", 0.4978, 0.9962, 0.5644], ["Ga", 0.6657, 0.3319, 0.5635], ["Ga", 0.8337, 0.664, 0.5648], ["Ga", 0.8316, 0.1671, 0.5637], ["N", 0.165, 0.6659, 0.5503], ["N", 0.332, 0.9984, 0.5519], ["N", 0.1647, 0.1655, 0.5512], ["N", 0.3301, 0.4965, 0.5523], ["N", 0.4976, 0.831, 0.5503], ["N", 0.4969, 0.3299, 0.5519], ["N", 0.6667, 0.664, 0.5517], ["N", 0.8302, 0.9985, 0.5519], ["N", 0.6629, 0.1638, 0.5515], ["N", 0.832, 0.4982, 0.5505], ["N", 0.9976, 0.833, 0.5519], ["N", 0.0, 0.3328, 0.5505], ["Ga", 0.1666, 0.6669, 0.5115], ["Ga", 0.3334, 1.0, 0.5124], ["Ga", 0.1665, 0.1667, 0.5122], ["Ga", 0.3325, 0.499, 0.5124], ["Ga", 0.4998, 0.8334, 0.5116], ["Ga", 0.4993, 0.3326, 0.5124], ["Ga", 0.667, 0.6663, 0.5123], ["Ga", 0.8333, 0.9999, 0.5124], ["Ga", 0.666, 0.1661, 0.5122], ["Ga", 0.8332, 0.5001, 0.5117], ["Ga", 0.9996, 0.8334, 0.5124], ["Ga", 0.0006, 0.3333, 0.5118], ["N", 0.0, 0.5, 0.4991], ["N", 0.1667, 0.8333, 0.4991], ["N", 0.0, 0.0, 0.4991], ["N", 0.1667, 0.3333, 0.4991], ["N", 0.3333, 0.6667, 0.4991], ["N", 0.3333, 0.1667, 0.4991], ["N", 0.5, 0.5, 0.4991], ["N", 0.6667, 0.8333, 0.4991], ["N", 0.5, 0.0, 0.4991], ["N", 0.6667, 0.3333, 0.4991], ["N", 0.8333, 0.6667, 0.4991], ["N", 0.8333, 0.1667, 0.4991], ["Ga", 0.0, 0.5, 0.4598], ["Ga", 0.1667, 0.8333, 0.4598], ["Ga", 0.0, 0.0, 0.4598], ["Ga", 0.1667, 0.3333, 0.4598], ["Ga", 0.3333, 0.6667, 0.4598], ["Ga", 0.3333, 0.1667, 0.4598], ["Ga", 0.5, 0.5, 0.4598], ["Ga", 0.6667, 0.8333, 0.4598], ["Ga", 0.5, 0.0, 0.4598], ["Ga", 0.6667, 0.3333, 0.4598], ["Ga", 0.8333, 0.6667, 0.4598], ["Ga", 0.8333, 0.1667, 0.4598], ["N", 0.1667, 0.6667, 0.4469], ["N", 0.3333, 1.0, 0.4469], ["N", 0.1667, 0.1667, 0.4469], ["N", 0.3333, 0.5, 0.4469], ["N", 0.5, 0.8333, 0.4469], ["N", 0.5, 0.3333, 0.4469], ["N", 0.6667, 0.6667, 0.4469], ["N", 0.8333, 1.0, 0.4469], ["N", 0.6667, 0.1667, 0.4469], ["N", 0.8333, 0.5, 0.4469], ["N", 0.0, 0.8333, 0.4469], ["N", 1.0, 0.3333, 0.4469], ["Ga", 0.1667, 0.6667, 0.4076], ["Ga", 0.3333, 1.0, 0.4076], ["Ga", 0.1667, 0.1667, 0.4076], ["Ga", 0.3333, 0.5, 0.4076], ["Ga", 0.5, 0.8333, 0.4076], ["Ga", 0.5, 0.3333, 0.4076], ["Ga", 0.6667, 0.6667, 0.4076], ["Ga", 0.8333, 1.0, 0.4076], ["Ga", 0.6667, 0.1667, 0.4076], ["Ga", 0.8333, 0.5, 0.4076], ["Ga", 0.0, 0.8333, 0.4076], ["Ga", 1.0, 0.3333, 0.4076], ["N", 0.0, 0.5, 0.3947], ["N", 0.1667, 0.8333, 0.3947], ["N", 0.0, 0.0, 0.3947], ["N", 0.1667, 0.3333, 0.3947], ["N", 0.3333, 0.6667, 0.3947], ["N", 0.3333, 0.1667, 0.3947], ["N", 0.5, 0.5, 0.3947], ["N", 0.6667, 0.8333, 0.3947], ["N", 0.5, 0.0, 0.3947], ["N", 0.6667, 0.3333, 0.3947], ["N", 0.8333, 0.6667, 0.3947], ["N", 0.8333, 0.1667, 0.3947], ["Ga", 0.0, 0.5, 0.3553], ["Ga", 0.1667, 0.8333, 0.3553], ["Ga", 0.0, 0.0, 0.3553], ["Ga", 0.1667, 0.3333, 0.3553], ["Ga", 0.3333, 0.6667, 0.3553], ["Ga", 0.3333, 0.1667, 0.3553], ["Ga", 0.5, 0.5, 0.3553], ["Ga", 0.6667, 0.8333, 0.3553], ["Ga", 0.5, 0.0, 0.3553], ["Ga", 0.6667, 0.3333, 0.3553], ["Ga", 0.8333, 0.6667, 0.3553], ["Ga", 0.8333, 0.1667, 0.3553], ["N", 0.1667, 0.6667, 0.3424], ["N", 0.3333, 1.0, 0.3424], ["N", 0.1667, 0.1667, 0.3424], ["N", 0.3333, 0.5, 0.3424], ["N", 0.5, 0.8333, 0.3424], ["N", 0.5, 0.3333, 0.3424], ["N", 0.6667, 0.6667, 0.3424], ["N", 0.8333, 1.0, 0.3424], ["N", 0.6667, 0.1667, 0.3424], ["N", 0.8333, 0.5, 0.3424], ["N", 0.0, 0.8333, 0.3424], ["N", 1.0, 0.3333, 0.3424], ["H", 0.3333, 1.0, 0.3219], ["H", 0.1667, 0.1667, 0.3219], ["H", 0.3333, 0.5, 0.3219], ["H", 0.5, 0.8333, 0.3219], ["H", 0.6667, 0.6667, 0.3219], ["H", 0.6667, 0.1667, 0.3219], ["H", 0.8333, 0.5, 0.3219], ["H", 0.0, 0.8333, 0.3219], ["H", 1.0, 0.3333, 0.3219], ["Ga", 0.9987, 0.5011, 0.9995], ["Ga", 0.1676, 0.8347, 0.0003], ["Ga", 0.0005, 0.0003, 0.9999], ["Ga", 0.1725, 0.3381, 0.9994], ["Ga", 0.3394, 0.6694, 0.0002], ["Ga", 0.3331, 0.1662, 0.0015], ["Ga", 0.5038, 0.5053, 0.9999], ["Ga", 0.6702, 0.8377, 0.9998], ["Ga", 0.4991, 0.0004, 0.0008], ["Ga", 0.6672, 0.3369, 0.0013], ["Ga", 0.8357, 0.6678, 1.0], ["Ga", 0.8398, 0.1688, 0.9999], ["N", 0.1695, 0.6674, 0.0119], ["N", 0.3335, 0.9991, 0.0141], ["N", 0.1656, 0.1681, 0.0124], ["N", 0.3364, 0.5035, 0.0136], ["N", 0.5037, 0.8358, 0.0132], ["N", 0.4994, 0.3355, 0.013], ["N", 0.6718, 0.6722, 0.0126], ["N", 0.8359, 0.0014, 0.0133], ["N", 0.6701, 0.1684, 0.0117], ["N", 0.8351, 0.5024, 0.0138], ["N", 0.0019, 0.8352, 0.013], ["N", 0.0044, 0.3371, 0.0122], ["Ga", 0.1671, 0.6666, 0.0517], ["Ga", 0.3331, 0.9994, 0.0527], ["Ga", 0.1659, 0.1669, 0.0519], ["Ga", 0.3336, 0.5004, 0.0522], ["Ga", 0.5006, 0.8333, 0.0522], ["Ga", 0.4998, 0.334, 0.0522], ["Ga", 0.6676, 0.6677, 0.0519], ["Ga", 0.8336, 0.9998, 0.0522], ["Ga", 0.6674, 0.1667, 0.0518], ["Ga", 0.8341, 0.5009, 0.0525], ["Ga", 0.0001, 0.8336, 0.0521], ["Ga", 0.001, 0.3342, 0.0517], ["N", 0.0, 0.5, 0.0651], ["N", 0.1667, 0.8333, 0.0651], ["N", 0.0, 0.0, 0.0651], ["N", 0.1667, 0.3333, 0.0651], ["N", 0.3333, 0.6667, 0.0651], ["N", 0.3333, 0.1667, 0.0651], ["N", 0.5, 0.5, 0.0651], ["N", 0.6667, 0.8333, 0.0651], ["N", 0.5, 0.0, 0.0651], ["N", 0.6667, 0.3333, 0.0651], ["N", 0.8333, 0.6667, 0.0651], ["N", 0.8333, 0.1667, 0.0651], ["Ga", 0.0, 0.5, 0.1045], ["Ga", 0.1667, 0.8333, 0.1045], ["Ga", 0.0, 0.0, 0.1045], ["Ga", 0.1667, 0.3333, 0.1045], ["Ga", 0.3333, 0.6667, 0.1045], ["Ga", 0.3333, 0.1667, 0.1045], ["Ga", 0.5, 0.5, 0.1045], ["Ga", 0.6667, 0.8333, 0.1045], ["Ga", 0.5, 0.0, 0.1045], ["Ga", 0.6667, 0.3333, 0.1045], ["Ga", 0.8333, 0.6667, 0.1045], ["Ga", 0.8333, 0.1667, 0.1045], ["N", 0.1667, 0.6667, 0.1173], ["N", 0.3333, 1.0, 0.1173], ["N", 0.1667, 0.1667, 0.1173], ["N", 0.3333, 0.5, 0.1173], ["N", 0.5, 0.8333, 0.1173], ["N", 0.5, 0.3333, 0.1173], ["N", 0.6667, 0.6667, 0.1173], ["N", 0.8333, 1.0, 0.1173], ["N", 0.6667, 0.1667, 0.1173], ["N", 0.8333, 0.5, 0.1173], ["N", 0.0, 0.8333, 0.1173], ["N", 1.0, 0.3333, 0.1173], ["Ga", 0.1667, 0.6667, 0.1567], ["Ga", 0.3333, 1.0, 0.1567], ["Ga", 0.1667, 0.1667, 0.1567], ["Ga", 0.3333, 0.5, 0.1567], ["Ga", 0.5, 0.8333, 0.1567], ["Ga", 0.5, 0.3333, 0.1567], ["Ga", 0.6667, 0.6667, 0.1567], ["Ga", 0.8333, 1.0, 0.1567], ["Ga", 0.6667, 0.1667, 0.1567], ["Ga", 0.8333, 0.5, 0.1567], ["Ga", 0.0, 0.8333, 0.1567], ["Ga", 1.0, 0.3333, 0.1567], ["N", 0.0, 0.5, 0.1696], ["N", 0.1667, 0.8333, 0.1696], ["N", 0.0, 0.0, 0.1696], ["N", 0.1667, 0.3333, 0.1696], ["N", 0.3333, 0.6667, 0.1696], ["N", 0.3333, 0.1667, 0.1696], ["N", 0.5, 0.5, 0.1696], ["N", 0.6667, 0.8333, 0.1696], ["N", 0.5, 0.0, 0.1696], ["N", 0.6667, 0.3333, 0.1696], ["N", 0.8333, 0.6667, 0.1696], ["N", 0.8333, 0.1667, 0.1696], ["Ga", 0.0, 0.5, 0.2089], ["Ga", 0.1667, 0.8333, 0.2089], ["Ga", 0.0, 0.0, 0.2089], ["Ga", 0.1667, 0.3333, 0.2089], ["Ga", 0.3333, 0.6667, 0.2089], ["Ga", 0.3333, 0.1667, 0.2089], ["Ga", 0.5, 0.5, 0.2089], ["Ga", 0.6667, 0.8333, 0.2089], ["Ga", 0.5, 0.0, 0.2089], ["Ga", 0.6667, 0.3333, 0.2089], ["Ga", 0.8333, 0.6667, 0.2089], ["Ga", 0.8333, 0.1667, 0.2089], ["N", 0.1667, 0.6667, 0.2218], ["N", 0.3333, 1.0, 0.2218], ["N", 0.1667, 0.1667, 0.2218], ["N", 0.3333, 0.5, 0.2218], ["N", 0.5, 0.8333, 0.2218], ["N", 0.5, 0.3333, 0.2218], ["N", 0.6667, 0.6667, 0.2218], ["N", 0.8333, 1.0, 0.2218], ["N", 0.6667, 0.1667, 0.2218], ["N", 0.8333, 0.5, 0.2218], ["N", 0.0, 0.8333, 0.2218], ["N", 1.0, 0.3333, 0.2218], ["H", 0.3333, 1.0, 0.2423], ["H", 0.1667, 0.1667, 0.2423], ["H", 0.3333, 0.5, 0.2423], ["H", 0.5, 0.8333, 0.2423], ["H", 0.6667, 0.6667, 0.2423], ["H", 0.6667, 0.1667, 0.2423], ["H", 0.8333, 0.5, 0.2423], ["H", 0.0, 0.8333, 0.2423], ["H", 1.0, 0.3333, 0.2423], ["Ta", 0.349, 0.366, 0.7108], ["Ta", 0.0242, 0.6262, 0.7992], ["Ta", 0.7057, 0.285, 0.7933], ["O", 0.3622, 0.8575, 0.9215], ["O", 0.8538, 0.6678, 0.9629], ["Ta", 0.1621, 0.1493, 0.6223], ["O", 0.04, 0.9901, 0.7301], ["O", 0.7534, 0.1603, 0.801], ["Ta", 0.7932, 0.4888, 0.6244], ["O", 0.4664, 0.1591, 0.9211], ["O", 0.3099, 0.3269, 0.6412], ["O", 0.5689, 0.73, 0.8616], ["O", 0.0059, 0.0262, 0.8612], ["O", 0.1498, 0.8939, 0.8415], ["O", 0.8608, 0.46, 0.7832], ["O", 0.4116, 0.3972, 0.9155], ["O", 0.6352, 0.9474, 0.6494], ["O", 0.2211, 0.7743, 0.8032], ["O", 0.6274, 0.2401, 0.7558], ["O", 0.4696, 0.3195, 0.7279], ["O", 0.466, 0.9732, 0.9643], ["O", 0.3251, 0.6792, 0.6002], ["O", 0.4921, 0.227, 0.7966], ["O", 0.1143, 0.6, 0.7644], ["O", 0.6533, 0.4888, 0.6463], ["O", 0.9147, 0.2992, 0.8726], ["O", 0.1389, 0.6105, 0.6991], ["O", 0.3002, 0.1475, 0.6016], ["O", 0.5785, 0.4312, 0.8645], ["O", 0.9622, 0.3381, 0.7335], ["O", 0.7509, 0.1568, 0.6916], ["Ta", 0.7978, 0.0672, 0.6682], ["Ta", 0.0314, 0.2098, 0.8683], ["O", 0.3219, 0.7821, 0.6463], ["O", 0.1604, 0.9545, 0.9207], ["O", 0.3729, 0.2032, 0.8727], ["Ta", 0.0126, 0.6518, 0.6848], ["Ta", 0.4806, 0.4875, 0.6377], ["O", 0.1328, 0.3029, 0.6028], ["Ta", 0.8172, 0.4731, 0.9408], ["O", 0.3259, 0.0108, 0.753], ["Ta", 0.9841, 0.335, 0.6236], ["O", 0.6839, 0.3527, 0.6003], ["O", 0.8402, 0.6388, 0.6012], ["O", 0.6717, 0.0088, 0.9213], ["Ca", 0.8251, 0.4823, 0.8619], ["O", 0.3202, 0.1274, 0.9659], ["Ca", 0.6924, 0.6744, 0.8912], ["O", 0.875, 0.1557, 0.9639], ["O", 0.1217, 0.0482, 0.6545], ["O", 0.5125, 0.6984, 0.9186], ["Ca", 0.3363, 0.5857, 0.8761], ["O", 0.4944, 0.8752, 0.8228], ["O", 0.4332, 0.0721, 0.8388], ["Ca", 0.1067, 0.9417, 0.7688], ["Ca", 0.3063, 0.6034, 0.6754], ["Ta", 0.0542, 0.0047, 0.6941], ["O", 0.3402, 0.3039, 0.8233], ["Ta", 0.7585, 0.1806, 0.8945], ["O", 0.8526, 0.8524, 0.9199], ["Ta", 0.5066, 0.8389, 0.9383], ["O", 0.4964, 0.4923, 0.6012], ["O", 0.7167, 0.0335, 0.8665], ["O", 0.0733, 0.044, 0.8051], ["O", 0.2729, 0.2167, 0.77], ["O", 0.9639, 0.1918, 0.6493], ["Ca", 0.7651, 0.3238, 0.7195], ["Ta", 0.4773, 0.2609, 0.8388], ["Ta", 0.3135, 0.87, 0.8351], ["O", 0.01, 0.0188, 0.6015], ["O", 0.1593, 0.8024, 0.6002], ["Ta", 0.8484, 0.0199, 0.9393], ["O", 0.4393, 0.4807, 0.6827], ["O", 0.2001, 0.2046, 0.6981], ["O", 0.8509, 0.366, 0.6425], ["O", 0.9736, 0.9721, 0.9622], ["O", 0.2141, 0.3654, 0.9632], ["Ta", 0.6476, 0.8887, 0.8409], ["O", 0.2017, 0.3383, 0.8772], ["O", 0.9676, 0.6583, 0.9198], ["O", 0.6733, 0.8769, 0.9625], ["O", 0.8474, 0.5346, 0.6997], ["O", 0.1555, 0.8337, 0.9628], ["O", 0.2896, 0.7513, 0.862], ["O", 0.8522, 0.2079, 0.5994], ["O", 0.5089, 0.5386, 0.9643], ["Ta", 0.3308, 0.0094, 0.9409], ["O", 0.2426, 0.5284, 0.917], ["Ta", 0.9884, 0.8208, 0.9377], ["O", 0.9801, 0.5043, 0.9627], ["Ta", 0.9691, 0.8734, 0.8373], ["O", 0.0679, 0.8402, 0.6914], ["O", 0.0114, 0.5037, 0.6], ["Ta", 0.1727, 0.2358, 0.8035], ["O", 0.6273, 0.8114, 0.5998], ["O", 0.2804, 0.4745, 0.7273], ["O", 0.6427, 0.2428, 0.8821], ["O", 0.3628, 0.6795, 0.9622], ["O", 0.8685, 0.9668, 0.6867], ["Ca", 0.1617, 0.6499, 0.9354], ["Ta", 0.1708, 0.6754, 0.6228], ["O", 0.8236, 0.3262, 0.9221], ["Ta", 0.4283, 0.1926, 0.7599], ["O", 0.866, 0.7204, 0.859], ["Ta", 0.355, 0.4923, 0.9407], ["O", 0.0011, 0.5514, 0.8318], ["O", 0.1352, 0.3543, 0.7792], ["O", 0.7946, 0.8798, 0.8241], ["O", 0.6791, 0.367, 0.965], ["O", 0.4971, 0.9682, 0.6011], ["O", 0.9995, 0.6406, 0.6459], ["O", 0.9634, 0.7586, 0.8009], ["O", 0.9299, 0.1326, 0.9079], ["O", 0.6776, 0.3444, 0.8289], ["Ta", 0.1223, 0.4515, 0.7499], ["O", 0.0637, 0.2566, 0.8307], ["Ta", 0.5074, 0.3166, 0.8981], ["Ta", 0.5034, 0.8313, 0.6216], ["O", 0.6954, 0.4782, 0.912], ["O", 0.4753, 0.653, 0.6429], ["O", 0.1456, 0.4992, 0.6413]]}, "definitions": "The barrier for holes is the channel's valence edge less the insulator's, and that for electrons is the insulator's conduction edge less the channel's. By our own rule, the glass's valence edge passes over one filled level for every 20 anions, which in oxides usually puts it 0.2 to 0.7 eV under the highest, and with nitrogen can put it further. Its conduction edge passes over up to as many empty levels that are spread over fewer than ten atoms.", "run_times": ["r²SCAN and HSE06 on the channel's crystal (4 atoms): 11 s on 16 vCPUs (Intel Xeon).", "melt, quench and vibrations of the glass with PET-MAD, 6 runs (96 atoms): 1,748 to 2,634 s each on 4 vCPUs (AMD EPYC).", "r²SCAN relaxation of the glass in the DFT code, 6 runs (96 atoms): 156 to 643 s each on 16 vCPUs (AMD EPYC, Intel Xeon).", "levels of the glass in the DFT code, once with HSE06 and twice with dielectric-dependent PBE0, 6 runs (96 atoms): 288 to 598 s each on 16 vCPUs (Intel Xeon).", "melt and quench of the insulator on the channel with PET-MAD, 10 runs (289 atoms): 1,158 to 1,967 s each on 16 vCPUs (AMD EPYC, Intel Xeon).", "r²SCAN relaxation of the stack in the DFT code, 10 runs (379 atoms): 460 to 1,231 s each on 16 vCPUs (AMD EPYC, Intel Xeon)."]}